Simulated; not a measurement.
{"formula": "MgV6O5F19", "space_group": "P1", "property": "electric field gradients and quadrupole couplings", "method": {"name": "r²SCAN+U+rVV10 (U = 1 eV on V)", "program": "dft", "known_error": "In our tests on 74 crystals, none a known magnet or with a U, 83 quadrupole couplings lay typically 10% from the measured ones, but small ones can be far off, and in four salts with nearly degenerate d orbitals Fe's Mössbauer splittings were mostly 1.6 to 3 times too large."}, "notes": ["The gradients are for atoms at rest. Vzz is the tensor's principal value of largest size. A coupling is the size of eQVzz/h, for the isotope's tabulated quadrupole moment Q (Stone, IAEA, INDC(NDS)-0833, 2021). A site's number counts its element's sites in the structure's order.", "The gradients are those of the magnetic state, whose order, uneven filling of the orbitals or slight distortion can give a site a gradient or an asymmetry that the structure's symmetry forbids. Where it makes a site's atoms differ, the largest is given. An NQR line leaves out the hyperfine field of that order, which would split it.", "The remaining notes are on the crystal's structure and ground state.", "In our tests on five chlorides and bromides, the gap in r²SCAN with a U was up to 1.5 eV too narrow. We have tested no fluoride, whose gap may be several eV too narrow.", "r²SCAN+U+rVV10 can choose the wrong magnetic order, or give one to a crystal that really has none.", "A U can give moments to a compound with one d electron that really has none, as it does the metal SrVO₃, and VO₂, whose ions really pair."], "caution": "Some of these results are doubtful; see the notes after them.", "values": {"sites": {"Mg": {"Vzz_1e21_V_per_m2": -1.24, "asymmetry": 0.64, "isotope": "25Mg", "quadrupole_coupling_size_MHz": 5.99, "highest_NQR_line_MHz": 1.68}, "V1": {"Vzz_1e21_V_per_m2": 7.04, "asymmetry": 0.79, "Vzz_axis": "at 90° to its shortest bond (to O)", "isotope": "51V", "quadrupole_coupling_size_MHz": 8.85, "highest_NQR_line_MHz": 1.77}, "V2": {"Vzz_1e21_V_per_m2": 9.3, "asymmetry": 0.78, "Vzz_axis": "at 88° to its shortest bond (to O)", "isotope": "51V", "quadrupole_coupling_size_MHz": 11.7, "highest_NQR_line_MHz": 2.34}, "V3": {"Vzz_1e21_V_per_m2": 5.23, "asymmetry": 0.13, "Vzz_axis": "at 62° to its shortest bond (to O)", "isotope": "51V", "quadrupole_coupling_size_MHz": 6.58, "highest_NQR_line_MHz": 1.41}, "V4": {"Vzz_1e21_V_per_m2": 4.29, "asymmetry": 0.22, "Vzz_axis": "towards a neighbouring F", "isotope": "51V", "quadrupole_coupling_size_MHz": 5.4, "highest_NQR_line_MHz": 1.15}, "V5": {"Vzz_1e21_V_per_m2": 3.71, "asymmetry": 0.72, "Vzz_axis": "towards a neighbouring F", "isotope": "51V", "quadrupole_coupling_size_MHz": 4.66, "highest_NQR_line_MHz": 0.945}, "V6": {"Vzz_1e21_V_per_m2": -7.52, "asymmetry": 0.21, "Vzz_axis": "at 85° to its shortest bond (to O)", "isotope": "51V", "quadrupole_coupling_size_MHz": 9.45, "highest_NQR_line_MHz": 2.02}, "O1": {"Vzz_1e21_V_per_m2": -3.84, "asymmetry": 0.99, "isotope": "17O", "quadrupole_coupling_size_MHz": 2.38, "highest_NQR_line_MHz": 0.63}, "O2": {"Vzz_1e21_V_per_m2": -3.96, "asymmetry": 0.43, "isotope": "17O", "quadrupole_coupling_size_MHz": 2.45, "highest_NQR_line_MHz": 0.711}, "O3": {"Vzz_1e21_V_per_m2": 2.43, "asymmetry": 0.6, "isotope": "17O", "quadrupole_coupling_size_MHz": 1.5, "highest_NQR_line_MHz": 0.425}, "O4": {"Vzz_1e21_V_per_m2": 2.89, "asymmetry": 0.52, "isotope": "17O", "quadrupole_coupling_size_MHz": 1.79, "highest_NQR_line_MHz": 0.513}, "O5": {"Vzz_1e21_V_per_m2": -2.02, "asymmetry": 0.63, "isotope": "17O", "quadrupole_coupling_size_MHz": 1.25, "highest_NQR_line_MHz": 0.352}, "F1": {"Vzz_1e21_V_per_m2": 12.6, "asymmetry": 0.21}, "F2": {"Vzz_1e21_V_per_m2": 10.9, "asymmetry": 0.14}, "F3": {"Vzz_1e21_V_per_m2": 8.69, "asymmetry": 0.41}, "F4": {"Vzz_1e21_V_per_m2": 7.14, "asymmetry": 0.98}, "F5": {"Vzz_1e21_V_per_m2": 8.86, "asymmetry": 0.19}, "F6": {"Vzz_1e21_V_per_m2": 8.97, "asymmetry": 0.35}, "F7": {"Vzz_1e21_V_per_m2": 8.68, "asymmetry": 0.46}, "F8": {"Vzz_1e21_V_per_m2": 7.16, "asymmetry": 0.78}, "F9": {"Vzz_1e21_V_per_m2": 7.41, "asymmetry": 0.83}, "F10": {"Vzz_1e21_V_per_m2": 11.5, "asymmetry": 0.42}, "F11": {"Vzz_1e21_V_per_m2": 13.7, "asymmetry": 0.1}, "F12": {"Vzz_1e21_V_per_m2": 7.83, "asymmetry": 0.22}, "F13": {"Vzz_1e21_V_per_m2": 4.39, "asymmetry": 0.53}, "F14": {"Vzz_1e21_V_per_m2": 6.39, "asymmetry": 0.48}, "F15": {"Vzz_1e21_V_per_m2": 7.81, "asymmetry": 0.36}, "F16": {"Vzz_1e21_V_per_m2": 4.06, "asymmetry": 0.56}, "F17": {"Vzz_1e21_V_per_m2": 5.21, "asymmetry": 0.31}, "F18": {"Vzz_1e21_V_per_m2": 10.6, "asymmetry": 0.51}, "F19": {"Vzz_1e21_V_per_m2": 12.5, "asymmetry": 0.31}}}, "structure": {"cell": {"a": 5.129, "b": 5.267, "c": 14.445, "alpha": 79.51, "beta": 89.72, "gamma": 89.41}, "sites": [["Mg", "1a", -0.0042, -0.0017, 0.0034], ["V", "1a", 0.2896, 0.8223, 0.8006], ["V", "1a", 0.288, 0.5543, 0.4861], ["V", "1a", 0.3056, 0.1326, 0.1744], ["V", "1a", 0.7438, 0.6149, 0.1702], ["V", "1a", 0.7729, 0.028, 0.4809], ["V", "1a", 0.7748, 0.3155, 0.7919], ["O", "1a", 0.4492, 0.4177, 0.1798], ["O", "1a", 0.4553, 0.7909, 0.5085], ["O", "1a", 0.5337, 0.6365, 0.8288], ["O", "1a", 0.5437, 0.9182, 0.1904], ["O", "1a", 0.953, 0.0685, 0.7804], ["F", "1a", 0.0551, 0.5743, 0.7779], ["F", "1a", 0.0616, 0.2266, 0.4538], ["F", "1a", 0.0562, 0.8457, 0.1383], ["F", "1a", 0.149, 0.4288, 0.5941], ["F", "1a", 0.1409, 0.0656, 0.2802], ["F", "1a", 0.1586, 0.789, 0.9253], ["F", "1a", 0.2993, 0.1806, 0.043], ["F", "1a", 0.3519, 0.5674, 0.3668], ["F", "1a", 0.3454, 0.9319, 0.6826], ["F", "1a", 0.4457, 0.1265, 0.8269], ["F", "1a", 0.5641, 0.3077, 0.5102], ["F", "1a", 0.6391, 0.4481, 0.6811], ["F", "1a", 0.6493, 0.0805, 0.367], ["F", "1a", 0.7024, 0.7553, 0.0427], ["F", "1a", 0.8299, 0.2769, 0.9272], ["F", "1a", 0.8443, 0.9261, 0.5983], ["F", "1a", 0.8595, 0.5601, 0.2822], ["F", "1a", 0.9387, 0.3418, 0.1346], ["F", "1a", 0.9714, 0.734, 0.452]], "relaxed_in": "r²SCAN+U+rVV10 (U = 1 eV on V)", "starting_structure": "a calculated one from the Materials Project"}, "ground_state": {"method": "r²SCAN+U+rVV10", "program": "dft", "energy_above_hull_meV_per_atom": 60, "magnetic_order": "antiferromagnetic"}, "notes_on_the_results": {"notes": ["By Löwdin's projections, V1's d orbitals hold 3.02 electrons, and dxy + dx²−y² − (dxz + dyz)/2 − dz² is +0.24, with z along the axis of Vzz; V2's d orbitals hold 3.00 electrons, and dxy + dx²−y² − (dxz + dyz)/2 − dz² is +0.25, with z along the axis of Vzz; V6's d orbitals hold 3.11 electrons, and dxy + dx²−y² − (dxz + dyz)/2 − dz² is −0.17, with z along the axis of Vzz. These counts move charge from anions to cations, so they compare only between sites with like neighbours, and to about 0.03 electron. A positive imbalance makes Vzz more positive, but uneven p orbitals, which aren't counted, often outweigh it.", "Where the asymmetry is near 1, Vzz's sign and axis say little.", "The remaining notes are on the crystal's structure and ground state.", "Another structure of this formula, one from the Materials Project in space group P1 too but with its atoms arranged differently, lies 21 meV per atom below the crystal.", "The electrons with a U may settle in several states, and this is the lowest that a search found in this cell."]}, "run_times": {"this_property": ["r²SCAN+U+rVV10 single point with electric field gradients (62 atoms, 64 k-points, spin-polarised): 17 min on 16 vCPUs (Intel Xeon).", "r²SCAN+U+rVV10 single point (62 atoms, 64 k-points, spin-polarised): 18 min on 16 vCPUs (Intel Xeon).", "Together these used 9.4 vCPU-hours."]}}